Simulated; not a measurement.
{"formula": "Rb3TlBr4", "space_group": "I4/mmm", "property": "effective masses", "method": {"name": "r²SCAN+rVV10 without spin–orbit coupling or phonons, as the bare bands' conductivity masses, averaged over each edge's carriers at 300 K", "program": "The DFT code and BoltzTraP2 26.3.1", "known_error": "Without spin–orbit coupling, masses in compounds of Tl, Pb, Bi, Po or At can be far off, and in our tests on two lead chalcogenides were about four times the measured ones or more."}, "notes": ["A carrier's mass is the harmonic mean over directions.", "The distance to the next band is the least at one k-point, among the states within 0.1 eV of the edge.", "Spin–orbit coupling on its heavy atoms can change the masses markedly.", "Coordinates of k are in the reciprocal axes of the conventional cell.", "The remaining notes are on the crystal's structure and ground state.", "Without spin–orbit coupling, the gap in r²SCAN+rVV10 of a halide of Tl or Pb is typically about 10% too narrow.", "With spin–orbit coupling a gap in r²SCAN+rVV10 is usually too narrow, so it needn't be nearer the real one than the gap without."], "structure": {"cell": {"a": 6.778, "c": 13.56}, "sites": [["Rb", "2a", 0, 0, 0], ["Rb", "4d", 0, 0.5, 0.25], ["Tl", "2b", 0, 0, 0.5], ["Br", "4c", 0, 0.5, 0], ["Br", "4e", 0, 0, 0.2543]], "relaxed_in": "r²SCAN+rVV10", "starting_structure": "a calculated one from the Alexandria database"}, "values": {"electron_mass_mₑ": 0.63, "electron_masses_by_direction_mₑ": {"in the ab plane": 0.44, "along c": 4.0}, "electron_density_of_states_mass_mₑ": 1.3, "effective_density_of_conduction_states_at_300_K_per_cm3": 3.6e+19, "conduction_bottom_at": "zone-boundary point k = (0.5, 0.5, 0)", "distance_to_the_next_conduction_band_eV": 0.0, "hole_mass_mₑ": 0.71, "hole_masses_by_direction_mₑ": {"in the ab plane": 0.48, "along c": 16}, "hole_density_of_states_mass_mₑ": 1.6, "effective_density_of_valence_states_at_300_K_per_cm3": 4.9e+19, "valence_top_at": "zone-boundary point k = (0.5, 0.5, 0.5)", "distance_to_the_next_valence_band_eV": 1.09}, "ground_state": {"method": "r²SCAN+rVV10", "program": "dft", "energy_above_hull_meV_per_atom": 11, "magnetic_order": "none"}, "run_times": {"this_property": ["r²SCAN+rVV10 single point with band energies (8 atoms, 32 k-points, bands at 27 k-points): 7 s on 4 vCPUs (AMD EPYC).", "r²SCAN+rVV10 single point with band energies, 5 runs (8 atoms, 32 k-points): from 7 s (bands at 102 k-points) to 12 s (bands at 320 k-points) on 16 vCPUs, summing to 45 s.", "BoltzTraP2, band interpolation and Boltzmann transport (8 atoms, 3 bands, 620 irreducible k-points): 11 s on 4 vCPUs (AMD EPYC).", "Together these used 13 vCPU-minutes."]}}